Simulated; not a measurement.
{"formula": "CaS", "space_group": "Fm-3m", "property": "the optical frequencies, with the atoms that move in each", "method": {"name": "lattice dynamics at Γ, starting from the crystal as relaxed in revPBE", "program": "our DFT code", "run_in": "revPBE", "as_run": ["Our DFT code calculated the vibrations at Γ by perturbation theory in revPBE, for the relaxed crystal."], "in_general": "The harmonic frequencies at the zone centre of the primitive cell are calculated in the ground state's own method and magnetic order, for a metal or an insulator. They leave out the longitudinal shift, anharmonicity and the rest of the zone, so they can't show that a crystal is stable. Against 15 or more crystals' measurements, r²SCAN's and HSE06's highest frequency was typically 2 or 3% off, more if soft. Our DFT code gives the force constants, or VASP the forces on displaced atoms, from which our own scripts take them. The scripts impose the crystal's symmetry and the acoustic sum rule, and find the modes."}, "notes": ["Our DFT code calculated the vibrations at Γ by perturbation theory in revPBE, for the relaxed crystal."], "values": {"lowest_optical_vibration_at_Γ_in_cm⁻¹": 203, "highest_vibration_at_Γ_without_the_longitudinal_shift_in_cm⁻¹": 203}, "structure": {"cell": {"a": 5.768}, "sites": [["Ca", "4a", 0, 0, 0], ["S", "4b", 0.5, 0.5, 0.5]], "relaxed_in": "revPBE", "starting_structure": "a measured one from the Crystallography Open Database"}, "notes_on_the_results": {"notes": ["Optical vibrations at Γ in cm⁻¹: 203 (×3). Its kinetic energy is 56% S and 44% Ca. In a polar crystal these are the transverse frequencies.", "Each element's frequency in cm⁻¹, if one of its atoms moved in every primitive cell, all in step, with the other atoms held, as a root mean square over sites and directions: Ca 135 and S 151. The root mean square of all the frequencies at Γ, with the three acoustic ones as zero, is 143 cm⁻¹."]}, "run_times": {"this_calculation": ["Our DFT code, revPBE DFPT Γ-point phonons with their ground state (2 atoms, 6×6×6 k-mesh): 3 s on 4 vCPUs (Intel Xeon)."]}}